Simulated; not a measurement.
{"material": "amorphous Al₆₅Si₃₅ oxynitride with 43% N", "family": "silicate glasses and oxynitrides", "design": {"base": "Si", "second": "Al", "second_percent": 65, "third": null, "third_percent": 0, "fourth": null, "fourth_percent": 0, "nitrogen": 43}, "nominal_atomic_percent": {"Al": 27.33, "N": 24.92, "O": 33.04, "Si": 14.71}, "method": "The learned potential PET-MAD-S 1.6 cooled 6 melts of about 100 atoms (starting temperature 3900 to 4400 K) at 87 to 96 K/ps, with its pressure corrected to DFT's, to 45% of their starting temperature, and then to 300 K in a few ps. r²SCAN+rVV10 then relaxed each glass's atoms and volume at 0 K. Springs kept the hot anions from pairing. So fast a quench leaves more disorder than a real glass has, and the composition may really crystallise or unmix. VASP then calculated the cells in r²SCAN+rVV10 at one k-point, without spin. A cell counts as relaxed if no force is over 0.15 eV/Å. A learned potential proposes how the ions follow a strain or a field, and directions in which it slides are pinned. That can leave one cell's modulus a fifth too high. The moduli are Voigt's averages, an upper bound. Neighbours are counted within 1.32 times the cation's usual distance to its three nearest anions, and their means are over the cations. The mean bond length averages each kind of bond's median. The formation energy is from the elements' crystals and molecules, whose runs had their own cutoff and k-meshes, with no correction. The electrons' responses are plain r²SCAN's. The spectrum is of independent electrons on a finer mesh, with the empty bands raised by HSE06's shift. Tauc's line is fitted where α is 30,000 to 200,000 per cm, and no gap is given where it ends well below the cells' lowest transitions. The index is at 633 nm, from ε∞ in a finite field, with that spectrum's dispersion.", "check_against_measurements": {"summary": "Against measurements on dense films and bulk glasses of oxides and oxynitrides, this method's mean error, and its root-mean-square error in a change, were: density 1% low and 5% (45 cases); Young's modulus 18% low and 21% (29 cases); index 1% high and 3% (34 cases); dielectric constant κ 3% low and 37% (76 cases); Tauc gap 13% low and 23% (31 cases, and 1 with no value). Over amorphous materials of all sorts, they were 1% high and 2% for 50 bond lengths, and 1% high and 13% for 53 coordination numbers. No formation energy or thermal conductivity was compared.", "properties": {"density": {"bar": "met", "least_change_taken_as_resolved": "12%"}, "Young's modulus": {"bar": "missed, with an error in a change of 21% (23% among films), against a bar of 11% and 64% for predicting no change", "least_change_taken_as_resolved": "26%"}, "refractive index": {"bar": "missed, with an error in a change of 4.1% among films, against a bar of 3.5% and 19% for predicting no change", "least_change_taken_as_resolved": "7%"}, "dielectric constant κ": {"bar": "missed, with an error in a change of 37% (45% among films), against a bar of 15% and 90% for predicting no change", "least_change_taken_as_resolved": "57%"}, "Tauc gap": {"bar": "missed, with an error in a change of 23%, against a bar of 9% and 39% for predicting no change", "least_change_taken_as_resolved": "26%"}, "mean bond length": {"bar": "missed, with an error in a change of 2.7% among films, against a bar of 2% and 22% for predicting no change", "least_change_taken_as_resolved": "4%"}, "mean coordination number": {"bar": "missed, with an error in a change of 13% (15% among films), against a bar of 10% and 69% for predicting no change", "least_change_taken_as_resolved": "17%"}}}, "density_g_per_cm3": {"mean": 3.047, "standard_error": 0.013, "cells": 6}, "youngs_modulus_gpa": {"mean": 181.642, "standard_error": 4.852, "cells": 6}, "refractive_index": {"mean": 1.828, "standard_error": 0.002, "cells": 4}, "static_dielectric_constant": {"mean": 8.901, "standard_error": 0.348, "cells": 4}, "tauc_gap_ev": {"mean": 4.909, "standard_error": 0.033, "cells": 4}, "mean_coordination": {"mean": 4.269, "standard_error": 0.024, "cells": 6}, "mean_bond_length_angstrom": {"mean": 1.802, "standard_error": 0.002, "cells": 6}, "formation_energy_ev_per_atom": {"mean": -2.245, "standard_error": 0.007, "cells": 6}, "reuss_lower_bound_on_youngs_modulus_gpa": 173.222, "neighbours": {"Al": {"N": {"number": 2.043, "median_distance_angstrom": 1.9}, "O": {"number": 2.354, "median_distance_angstrom": 1.82}}, "N": {"Al": {"number": 2.233, "median_distance_angstrom": 1.9}, "Si": {"number": 1.327, "median_distance_angstrom": 1.72}}, "O": {"Al": {"number": 1.94, "median_distance_angstrom": 1.82}, "Si": {"number": 0.804, "median_distance_angstrom": 1.658}}, "Si": {"N": {"number": 2.236, "median_distance_angstrom": 1.72}, "O": {"number": 1.798, "median_distance_angstrom": 1.658}}}, "spectrum": {"note": "Near and below the gap it includes the defect states that so fast a quench leaves.", "photon_energy_ev": [3.9, 4.4, 4.9, 5.4, 5.9, 6.4, 6.9, 7.4, 7.9], "epsilon_2": [0.0, 0.013, 0.046, 0.156, 0.293, 0.517, 0.833, 1.26, 1.747]}, "notes_on_the_results": {"remarks": ["HSE06's highest filled and lowest empty levels at Γ, which may be a defect's, lie 4.47, 4.48, 4.45, 4.13 eV apart in the cells. It puts the six levels on each side of the gap 0.91 eV further apart, on average, than r²SCAN does.", "Tauc's line is fitted to the cells' mean r²SCAN spectrum of independent electrons, raised by that much, where α is 30,000 to 200,000 cm⁻¹. α first reaches 10,000 cm⁻¹ at 5.20 eV and 100,000 cm⁻¹ at 6.65 eV.", "The cells' own indices are 1.833, 1.830, 1.827, 1.821, and those cells' mean density is 3.035 g/cm³."]}, "run_times": ["melt and quench on the learned potential PET-MAD-S 1.6 (with VASP's single points, to correct its pressure), 6 runs (100 to 102 atoms): 5,407 to 6,507 s each on 4 vCPUs (AMD EPYC).", "r²SCAN+rVV10 relaxation in VASP, 6 runs (100 to 102 atoms): 181 to 399 s each on 16 vCPUs (AMD EPYC, Intel Xeon).", "r²SCAN response to a field in VASP, 4 runs (100 to 102 atoms): 457 to 1,003 s each on 16 vCPUs (AMD EPYC).", "r²SCAN+rVV10 force constants in VASP, 4 runs (100 to 102 atoms): 501 to 698 s each on 16 vCPUs (AMD EPYC).", "r²SCAN+rVV10 elastic constants in VASP, 6 runs (100 to 102 atoms): 478 to 1,002 s each on 16 vCPUs (AMD EPYC, Intel Xeon).", "HSE06 levels in VASP, 4 runs (100 to 102 atoms): 101 to 230 s each on 16 vCPUs (AMD EPYC, Intel Xeon).", "r²SCAN optical spectrum in VASP, 4 runs (100 to 102 atoms): 295 to 369 s each on 16 vCPUs (AMD EPYC, Intel Xeon)."]}